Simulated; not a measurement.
{"material": "amorphous Sb₁₆Te₆₉Se₁₅", "family": "infrared chalcogenide glasses", "design": {"base": "Te", "second": "Se", "second_percent": 15, "third": "Sb", "third_percent": 16, "fourth": null, "fourth_percent": 0}, "nominal_atomic_percent": {"Sb": 16.0, "Se": 15.0, "Te": 69.0}, "method": "One cell of this glass, which learned potentials quenched from the melt and DFT then relaxed. One cell's values scatter about the glass's. The melts were cooled under a load, which was chosen to bring six trial glasses near their measured densities. So fast a quench leaves more disorder than a real glass has, and the composition may really crystallise or unmix. VASP then calculated the cells in r²SCAN+rVV10 at one k-point, without spin. A cell counts as relaxed if no force is over 0.15 eV/Å. A learned potential proposes how the ions follow a strain or a field, and directions in which it slides are pinned. That can leave one cell's modulus a fifth too high. The moduli are Voigt's averages, an upper bound. Neighbours are counted within 0.4 Å of the sum of their covalent radii but not across four-membered rings, and their means are over the atoms. The mean bond length averages each kind of bond's median. The formation energy is from the elements' crystals and molecules, whose runs had their own cutoff and k-meshes, with no correction. The electrons' responses are plain r²SCAN's. The spectrum is of independent electrons on a finer mesh, with the empty bands raised by HSE06's shift. Tauc's line is fitted where α is 100,000 to 400,000 per cm. The index is at 1550 nm, from that spectrum alone. The index leaves out the defects' absorption, below the Tauc gap or under 0.25 eV in r²SCAN. A nearly gapless cell's index can be a fifth from the others'.", "check_against_measurements": {"summary": "Against measurements on chalcogenide films and glasses, this method's mean error, and its root-mean-square error in a change, were: density 3% low and 4% (32 cases, and 1 with no value); Young's modulus 14% low and 20% (32 cases); index 7% high and 11% (18 cases); dielectric constant κ 4% high and 24% (8 cases, and 2 with no value); Tauc gap 22% low and 29% (27 cases). Over amorphous materials of all sorts, they were 1% high and 2% for 50 bond lengths, and 1% high and 13% for 53 coordination numbers. Between like materials the Tauc gap did no better than predicting no change. There were too few cases to judge dielectric constant κ. No formation energy or thermal conductivity was compared.", "properties": {"density": {"bar": "met", "least_change_taken_as_resolved": "10%"}, "Young's modulus": {"bar": "missed, with an error in a change of 20%, against a bar of 13% and 44% for predicting no change", "least_change_taken_as_resolved": "22%"}, "refractive index": {"bar": "missed, with an error in a change of 11%, against a bar of 3.5% and 22% for predicting no change", "least_change_taken_as_resolved": "13%"}, "mean bond length": {"bar": "missed, with an error in a change of 2.7% among films, against a bar of 2% and 22% for predicting no change", "least_change_taken_as_resolved": "4%"}, "mean coordination number": {"bar": "missed, with an error in a change of 13% (15% among films), against a bar of 10% and 69% for predicting no change", "least_change_taken_as_resolved": "17%"}}, "failed": {"Tauc gap, between like materials": "an error in a change of 29%, against a bar of 9% and 24% for predicting no change"}}, "atoms_in_the_cell": {"Sb": 16, "Se": 15, "Te": 69}, "density_g_per_cm3": 5.731, "mean_coordination": 2.56, "mean_bond_length_angstrom": 2.842, "formation_energy_ev_per_atom": 0.04, "failures": ["It gave no elastic constants. The learned potential, which proposes the ions' moves, kept sliding into other minima."], "structure_from_the_learned_potential": {"cubic_cell_side_angstrom": 14.934, "positions_angstrom": {"Sb": [[7.999, 14.508, 4.512], [1.843, 9.527, 14.073], [13.299, 8.885, 7.478], [0.739, 12.643, 7.782], [10.961, 10.046, 4.896], [0.204, 13.094, 14.835], [13.365, 2.019, 13.685], [2.3, 1.234, 5.921], [10.944, 11.552, 9.532], [1.711, 9.389, 5.849], [14.302, 1.341, 2.546], [9.811, 7.885, 8.921], [4.253, 12.542, 6.33], [5.683, 8.952, 5.321], [7.766, 11.528, 3.256], [2.326, 1.649, 14.481]], "Se": [[5.197, 11.096, 3.846], [0.926, 10.038, 8.317], [8.723, 10.261, 8.972], [3.037, 11.934, 14.242], [3.061, 13.467, 8.602], [12.017, 8.792, 9.997], [6.137, 0.463, 8.261], [4.412, 10.105, 7.329], [14.191, 14.38, 4.493], [8.513, 10.662, 5.6], [1.844, 12.463, 5.304], [10.982, 7.786, 6.424], [0.155, 3.171, 0.308], [14.175, 9.067, 4.924], [8.25, 1.982, 5.492]], "Te": [[7.919, 4.307, 8.53], [10.418, 11.237, 0.41], [0.253, 6.736, 14.049], [9.838, 14.298, 8.846], [11.198, 12.573, 3.16], [12.237, 11.678, 6.985], [2.07, 10.147, 2.092], [5.534, 5.727, 7.878], [0.765, 0.146, 12.577], [1.452, 1.743, 9.991], [14.67, 11.582, 2.44], [6.519, 10.449, 14.364], [6.035, 7.91, 9.384], [4.633, 1.308, 11.191], [9.44, 2.135, 13.981], [11.752, 0.287, 10.973], [5.068, 0.211, 13.719], [2.681, 5.64, 0.081], [5.14, 0.164, 3.879], [7.249, 8.917, 1.993], [8.128, 14.086, 13.18], [4.915, 7.405, 11.984], [5.445, 4.814, 3.867], [14.84, 7.424, 2.1], [2.785, 3.138, 7.93], [13.468, 4.435, 11.715], [13.726, 2.851, 9.496], [1.473, 3.329, 4.158], [14.456, 6.143, 8.137], [7.417, 13.115, 10.697], [7.326, 5.856, 14.293], [1.919, 6.611, 6.564], [14.548, 0.797, 6.631], [3.647, 7.372, 4.084], [9.912, 8.161, 2.211], [10.804, 9.707, 12.985], [2.582, 8.732, 11.181], [11.083, 1.887, 2.855], [10.916, 14.743, 4.914], [14.035, 12.605, 10.592], [1.869, 14.802, 1.72], [10.845, 13.295, 12.935], [3.106, 12.555, 11.708], [5.949, 13.792, 1.512], [9.944, 6.376, 11.628], [14.069, 10.914, 12.799], [12.659, 5.771, 2.55], [9.893, 2.441, 11.317], [11.03, 4.387, 8.679], [7.406, 13.371, 7.275], [8.154, 8.587, 12.774], [4.205, 7.987, 0.062], [7.168, 2.957, 2.37], [12.796, 14.653, 0.684], [11.374, 3.694, 6.036], [5.818, 2.197, 6.356], [0.779, 6.441, 11.206], [13.032, 9.458, 1.078], [5.544, 11.139, 11.541], [9.094, 5.452, 2.695], [4.505, 3.975, 11.773], [5.876, 3.529, 14.805], [7.866, 5.84, 5.138], [8.542, 0.113, 1.626], [3.466, 3.182, 2.273], [13.619, 5.287, 5.504], [11.954, 7.38, 14.077], [11.424, 3.719, 0.267], [7.503, 4.89, 11.42]]}}, "structure_relaxed_by_dft": {"cubic_cell_side_angstrom": 15.123, "positions_angstrom": {"Sb": [[7.869, 14.908, 4.475], [1.903, 9.385, 14.332], [13.225, 9.091, 7.598], [0.806, 12.755, 8.138], [10.948, 10.474, 4.85], [0.169, 13.214, 0.106], [13.499, 2.066, 13.836], [2.198, 1.475, 5.899], [10.753, 11.844, 9.435], [1.516, 9.44, 5.994], [14.25, 1.33, 2.64], [9.742, 8.173, 8.968], [4.176, 12.57, 6.692], [5.859, 9.209, 5.271], [7.652, 11.643, 2.935], [2.209, 1.621, 14.792]], "Se": [[5.176, 11.316, 3.821], [0.768, 10.12, 8.429], [8.634, 10.534, 8.666], [3.075, 11.854, 15.121], [3.188, 13.047, 9.108], [11.863, 9.261, 10.103], [5.509, 0.822, 7.901], [4.428, 10.05, 7.329], [14.16, 14.682, 4.637], [8.472, 11.16, 5.389], [1.779, 12.658, 5.63], [10.947, 8.007, 6.6], [0.164, 3.182, 0.26], [14.19, 9.038, 5.084], [8.128, 2.179, 5.499]], "Te": [[8.148, 4.259, 8.6], [10.646, 11.253, 0.685], [0.398, 6.636, 14.199], [9.523, 14.625, 8.764], [11.271, 12.871, 3.128], [12.318, 11.945, 7.011], [2.1, 10.219, 2.355], [5.752, 5.918, 8.019], [0.788, 0.001, 12.869], [1.616, 1.622, 10.204], [14.846, 11.598, 2.666], [6.596, 10.263, 14.628], [6.142, 7.865, 9.849], [4.696, 1.129, 10.978], [9.816, 1.986, 13.968], [12.202, 0.071, 10.977], [5.153, 0.255, 13.719], [2.803, 5.426, 0.185], [5.008, 0.664, 3.639], [7.426, 8.835, 2.161], [8.545, 14.094, 13.295], [4.99, 7.258, 12.435], [5.844, 5.249, 3.805], [0.066, 7.354, 2.155], [2.755, 3.168, 8.11], [13.717, 4.335, 11.706], [14.018, 2.557, 9.588], [1.611, 3.562, 4.023], [14.516, 6.327, 8.306], [7.511, 13.102, 10.965], [7.421, 6.05, 14.219], [1.795, 6.692, 6.814], [14.547, 1.313, 6.459], [3.879, 7.275, 4.311], [10.202, 8.517, 2.179], [11.297, 9.788, 13.258], [2.687, 8.794, 11.554], [11.172, 1.987, 2.958], [10.782, 0.066, 5.032], [14.172, 12.303, 10.831], [1.709, 14.946, 1.864], [11.133, 13.266, 12.855], [3.562, 13.029, 12.784], [5.844, 14.225, 1.448], [10.349, 6.334, 11.722], [14.218, 10.855, 13.19], [13.112, 5.588, 2.614], [10.233, 2.121, 11.272], [11.182, 4.138, 8.666], [7.128, 14.023, 7.409], [8.586, 8.381, 12.933], [4.242, 7.91, 0.225], [7.534, 3.189, 1.723], [12.926, 14.815, 0.691], [11.472, 3.914, 5.954], [5.679, 2.767, 6.014], [0.738, 6.485, 11.357], [13.345, 9.415, 1.259], [5.659, 11.181, 12.05], [9.784, 5.846, 3.203], [4.902, 3.823, 11.499], [5.961, 3.297, 14.335], [8.045, 6.217, 5.33], [8.525, 0.601, 1.688], [3.746, 3.228, 2.201], [13.723, 5.561, 5.575], [12.364, 7.418, 14.267], [11.585, 3.781, 0.141], [8.052, 4.721, 11.402]]}}, "run_times": ["melt and quench on a learned NEP in LAMMPS, and an anneal on PET-MAD-S 1.6, 6 runs (100 atoms): 621 to 1,002 s each on 4 vCPUs (AMD EPYC, Intel Xeon).", "r²SCAN+rVV10 relaxation in VASP, 6 runs (100 atoms): 1,575 to 3,279 s each on 16 vCPUs (AMD EPYC, Intel Xeon).", "r²SCAN response to a field in VASP, with no result, 3 runs: 98 to 8,413 s each on 16 vCPUs (AMD EPYC).", "r²SCAN+rVV10 elastic constants in VASP, 5 runs (100 atoms): 1,364 to 2,137 s each on 16 vCPUs (AMD EPYC, Intel Xeon).", "HSE06 levels in VASP, 4 runs (100 atoms): 220 to 251 s each on 16 vCPUs (AMD EPYC, Intel Xeon).", "r²SCAN optical spectrum in VASP, 4 runs (100 atoms): 905 to 1,068 s each on 16 vCPUs (AMD EPYC, Intel Xeon).", "r²SCAN response to a field in VASP (100 atoms): 3,848 s on 16 vCPUs (AMD EPYC).", "r²SCAN+rVV10 force constants in VASP (100 atoms): 844 s on 16 vCPUs (AMD EPYC).", "r²SCAN+rVV10 elastic constants in VASP, with no result: 348 s on 16 vCPUs (AMD EPYC)."]}